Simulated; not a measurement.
{"series": "Protons in whole cells of amorphous In₂O₃ in cells of two sizes", "what_changes": "the cells' size, and with it the glass itself, which quenches about 3% denser in the smaller cells. So the differences needn't be those of one glass in two sizes, and it's unknown which is nearer the bulk. They were also quenched by different versions of the learned potential", "about": "These values are gathered from the members' own records, and the series may have further members that aren't given here. A pair of members is compared in the methods that have both. The methods disagree on it if two put it in opposite orders, each by more than any stated margin, and it's otherwise too close to tell if one is within that margin. Signs are counted likewise. A percentage is null where the mean size is within the margin. Agreement between methods doesn't show that they're right.", "quantities": [{"quantity": "the mean over cells of the level (+1/−1) between a cell's lowest forms, with H⁻ alone at −1, from the conduction edge, in eV", "methods_and_checks": [{"for": ["In₂O₃, in cells of 150 atoms, cooled at 30 K/ps"], "about": "Plane-wave PAW DFT, in periodic amorphous cells of 52 to 72 metal atoms that a learned potential quenched and r²SCAN relaxed. r²SCAN found the structures, and the hybrids are single points there. DD-PBE0 has 1/ε∞ of exact exchange, and HISS is a double range-separated hybrid. \"HSE06, relaxed\" is no single point, but has each structure converged again in HSE06. The hybrids ran only at each cell's weightiest sites and saddles, of which there are mostly 10 to 25. The film wasn't annealed about the proton. At −1, H may be H⁻ on metal, or a hydroxyl beside two electrons that metals trap, which in In–Ga–Zn oxides is usually the lower. The methods share their cells, so they can agree on a difference that is only the cells' scatter, and the margin is only about one standard error of a difference. A formation energy has the Fermi level at the same method's conduction edge, with the atoms at rest, counts O from ½O₂ and H from ½H₂, and has Kumagai and Oba's correction for a charge's images, as the mean over the cell's converged structures at that charge. The level is the Fermi level at which the lowest forms that were found at the two charges tie, wherever they lie in the cell. It's counted from that edge, so one in the gap is negative. Nothing that this method gives for defects in this film has been checked against measurements. Against six measured amorphous oxides with Sn or Mg, HSE06's gaps were on average 31% too narrow, and HISS's and DD-PBE0's 12 and 15% off (root mean squares). What follows is of the same method in oxides of In, Ga and Zn alone. We found no measured thermodynamic level or formation energy of this defect in an amorphous film, so those and their trends with composition are unchecked. r²SCAN and HSE06 make H a shallow donor in crystalline ZnO, In₂O₃ and β-Ga₂O₃, as H or muonium is observed to be, while DD-PBE0 and HISS put its (+1/−1) level 0.3 eV under β-Ga₂O₃'s conduction edge. In dense amorphous InGaZnO₄ each method makes the lowest H⁺ stabler than the lowest H⁻ up to the conduction edge, in all eight cells, and in HSE06 no neutral atom was stable at any of 58 sites, as measured carriers and muons imply. A hydroxyl beside two trapped electrons, which was searched after that check, is stabler than the cell's lowest H⁺ at the edge in one of them in DD-PBE0 and HISS, and in none in r²SCAN or HSE06. With no bar set, H⁻'s filled level there (at the 50 or so sites where it stood out from the valence band) was on average 27% shallower in HSE06 than a measured state that grows with H but may be OH's, and 3 to 6% deeper in HISS and DD-PBE0. Five of hydrogen's harmonic wavenumbers in crystalline ZnO and In₂O₃ were 5.3% from measured ones in r²SCAN (root mean square, with the stretches' anharmonicity taken out), which just misses our bar of 5%. HSE06's gap of amorphous InGaZnO₄ is 21% under measured ones, and DD-PBE0's and HISS's are 8 to 9% over."}, {"for": ["In₂O₃, in cells of 180 atoms, cooled at 30 K/ps"], "about": "Plane-wave PAW DFT, in periodic amorphous cells of about 72 metal atoms that a learned potential quenched and r²SCAN relaxed. r²SCAN found the structures, and the hybrids are single points there. DD-PBE0 has 1/ε∞ of exact exchange, and HISS is a double range-separated hybrid. \"HSE06, relaxed\" is no single point, but has each structure converged again in HSE06. The hybrids ran only at each cell's weightiest sites and saddles, of which there are mostly 10 to 25. The film wasn't annealed about the proton. At −1, H may be H⁻ on metal, or a hydroxyl beside two electrons that metals trap, which in In–Ga–Zn oxides is usually the lower. The methods share their cells, so they can agree on a difference that is only the cells' scatter, and the margin is only about one standard error of a difference. A formation energy has the Fermi level at the same method's conduction edge, with the atoms at rest, counts O from ½O₂ and H from ½H₂, and has Kumagai and Oba's correction for a charge's images, as the mean over the cell's converged structures at that charge. The level is the Fermi level at which the lowest forms that were found at the two charges tie, wherever they lie in the cell. It's counted from that edge, so one in the gap is negative. We found no measured thermodynamic level or formation energy of this defect in an amorphous film, so those and their trends with composition are unchecked. r²SCAN and HSE06 make H a shallow donor in crystalline ZnO, In₂O₃ and β-Ga₂O₃, as H or muonium is observed to be, while DD-PBE0 and HISS put its (+1/−1) level 0.3 eV under β-Ga₂O₃'s conduction edge. In dense amorphous InGaZnO₄ each method makes the lowest H⁺ stabler than the lowest H⁻ up to the conduction edge, in all eight cells, and in HSE06 no neutral atom was stable at any of 58 sites, as measured carriers and muons imply. A hydroxyl beside two trapped electrons, which was searched after that check, is stabler than the cell's lowest H⁺ at the edge in one of them in DD-PBE0 and HISS, and in none in r²SCAN or HSE06. With no bar set, H⁻'s filled level there (at the 50 or so sites where it stood out from the valence band) was on average 27% shallower in HSE06 than a measured state that grows with H but may be OH's, and 3 to 6% deeper in HISS and DD-PBE0. Five of hydrogen's harmonic wavenumbers in crystalline ZnO and In₂O₃ were 5.3% from measured ones in r²SCAN (root mean square, with the stretches' anharmonicity taken out), which just misses our bar of 5%. HSE06's gap of amorphous InGaZnO₄ is 21% under measured ones, and DD-PBE0's and HISS's are 8 to 9% over."}], "members": [{"member": "In₂O₃, in cells of 150 atoms, cooled at 30 K/ps", "note": "6 cells have it, and the standard error is about 0.03.", "r²SCAN": 1.61, "HSE06": 1.52, "DD-PBE0": 1.26, "HISS": 1.13, "HSE06, relaxed": 1.48}, {"member": "In₂O₃, in cells of 180 atoms, cooled at 30 K/ps", "note": "7 cells have it, and the standard error is about 0.04.", "r²SCAN": 1.52, "HSE06": 1.38, "DD-PBE0": 1.1, "HISS": 0.99, "HSE06, relaxed": 1.34}], "agreement": {"margin": 0.06, "all methods": {"on_each_member's_sign": {"agree": 2, "disagree": 0}, "on_each_pair's_order": {"agree": 1, "disagree": 0}}, "HSE06 against r²SCAN": {"on_each_member's_sign": {"agree": 2, "disagree": 0}, "on_each_pair's_order": {"agree": 1, "disagree": 0}, "mean_difference": -0.115, "mean_absolute_difference_as_percent_of_the_mean_size": 7.3, "mean_absolute_difference_in_changes_between_members_as_percent_of_their_mean_size": 55.6}, "DD-PBE0 against r²SCAN": {"on_each_member's_sign": {"agree": 2, "disagree": 0}, "on_each_pair's_order": {"agree": 1, "disagree": 0}, "mean_difference": -0.385, "mean_absolute_difference_as_percent_of_the_mean_size": 24.6, "mean_absolute_difference_in_changes_between_members_as_percent_of_their_mean_size": 77.8}, "HISS against r²SCAN": {"on_each_member's_sign": {"agree": 2, "disagree": 0}, "on_each_pair's_order": {"agree": 1, "disagree": 0}, "mean_difference": -0.505, "mean_absolute_difference_as_percent_of_the_mean_size": 32.3, "mean_absolute_difference_in_changes_between_members_as_percent_of_their_mean_size": 55.6}, "HSE06, relaxed against r²SCAN": {"on_each_member's_sign": {"agree": 2, "disagree": 0}, "on_each_pair's_order": {"agree": 1, "disagree": 0}, "mean_difference": -0.155, "mean_absolute_difference_as_percent_of_the_mean_size": 9.9, "mean_absolute_difference_in_changes_between_members_as_percent_of_their_mean_size": 55.6}}}, {"quantity": "the mean over cells of the level (+1/−1) between a cell's lowest forms, with the lower of H⁻ and a hydroxyl beside two trapped electrons, from the conduction edge, in eV", "methods_and_checks": [{"for": ["In₂O₃, in cells of 150 atoms, cooled at 30 K/ps"], "about": "Plane-wave PAW DFT, in periodic amorphous cells of 52 to 72 metal atoms that a learned potential quenched and r²SCAN relaxed. r²SCAN found the structures, and the hybrids are single points there. DD-PBE0 has 1/ε∞ of exact exchange, and HISS is a double range-separated hybrid. \"HSE06, relaxed\" is no single point, but has each structure converged again in HSE06. The hybrids ran only at each cell's weightiest sites and saddles, of which there are mostly 10 to 25. The film wasn't annealed about the proton. At −1, H may be H⁻ on metal, or a hydroxyl beside two electrons that metals trap, which in In–Ga–Zn oxides is usually the lower. The methods share their cells, so they can agree on a difference that is only the cells' scatter, and the margin is only about one standard error of a difference. A formation energy has the Fermi level at the same method's conduction edge, with the atoms at rest, counts O from ½O₂ and H from ½H₂, and has Kumagai and Oba's correction for a charge's images, as the mean over the cell's converged structures at that charge. The level is the Fermi level at which the lowest forms that were found at the two charges tie, wherever they lie in the cell. It's counted from that edge, so one in the gap is negative. At −1, H was also searched throughout the cell as a hydroxyl beside two electrons that metals trap, mostly by drawing two metals together as the O between them made way, or by making room for a lone pair on any Sn, Sb or Ge. That search was at (¼, ¼, ¼), and passed over any form whose undoing left the glass itself lower. Each such form has its own correction for images. It had no hops, so how fast it arises is unknown. Nothing that this method gives for defects in this film has been checked against measurements. Against six measured amorphous oxides with Sn or Mg, HSE06's gaps were on average 31% too narrow, and HISS's and DD-PBE0's 12 and 15% off (root mean squares). What follows is of the same method in oxides of In, Ga and Zn alone. We found no measured thermodynamic level or formation energy of this defect in an amorphous film, so those and their trends with composition are unchecked. r²SCAN and HSE06 make H a shallow donor in crystalline ZnO, In₂O₃ and β-Ga₂O₃, as H or muonium is observed to be, while DD-PBE0 and HISS put its (+1/−1) level 0.3 eV under β-Ga₂O₃'s conduction edge. In dense amorphous InGaZnO₄ each method makes the lowest H⁺ stabler than the lowest H⁻ up to the conduction edge, in all eight cells, and in HSE06 no neutral atom was stable at any of 58 sites, as measured carriers and muons imply. A hydroxyl beside two trapped electrons, which was searched after that check, is stabler than the cell's lowest H⁺ at the edge in one of them in DD-PBE0 and HISS, and in none in r²SCAN or HSE06. With no bar set, H⁻'s filled level there (at the 50 or so sites where it stood out from the valence band) was on average 27% shallower in HSE06 than a measured state that grows with H but may be OH's, and 3 to 6% deeper in HISS and DD-PBE0. Five of hydrogen's harmonic wavenumbers in crystalline ZnO and In₂O₃ were 5.3% from measured ones in r²SCAN (root mean square, with the stretches' anharmonicity taken out), which just misses our bar of 5%. HSE06's gap of amorphous InGaZnO₄ is 21% under measured ones, and DD-PBE0's and HISS's are 8 to 9% over."}, {"for": ["In₂O₃, in cells of 180 atoms, cooled at 30 K/ps"], "about": "Plane-wave PAW DFT, in periodic amorphous cells of about 72 metal atoms that a learned potential quenched and r²SCAN relaxed. r²SCAN found the structures, and the hybrids are single points there. DD-PBE0 has 1/ε∞ of exact exchange, and HISS is a double range-separated hybrid. \"HSE06, relaxed\" is no single point, but has each structure converged again in HSE06. The hybrids ran only at each cell's weightiest sites and saddles, of which there are mostly 10 to 25. The film wasn't annealed about the proton. At −1, H may be H⁻ on metal, or a hydroxyl beside two electrons that metals trap, which in In–Ga–Zn oxides is usually the lower. The methods share their cells, so they can agree on a difference that is only the cells' scatter, and the margin is only about one standard error of a difference. A formation energy has the Fermi level at the same method's conduction edge, with the atoms at rest, counts O from ½O₂ and H from ½H₂, and has Kumagai and Oba's correction for a charge's images, as the mean over the cell's converged structures at that charge. The level is the Fermi level at which the lowest forms that were found at the two charges tie, wherever they lie in the cell. It's counted from that edge, so one in the gap is negative. At −1, H was also searched throughout the cell as a hydroxyl beside two electrons that metals trap, mostly by drawing two metals together as the O between them made way. That search was at (¼, ¼, ¼), and passed over any form whose undoing left the glass itself lower. Each such form has its own correction for images. It had no hops, so how fast it arises is unknown. We found no measured thermodynamic level or formation energy of this defect in an amorphous film, so those and their trends with composition are unchecked. r²SCAN and HSE06 make H a shallow donor in crystalline ZnO, In₂O₃ and β-Ga₂O₃, as H or muonium is observed to be, while DD-PBE0 and HISS put its (+1/−1) level 0.3 eV under β-Ga₂O₃'s conduction edge. In dense amorphous InGaZnO₄ each method makes the lowest H⁺ stabler than the lowest H⁻ up to the conduction edge, in all eight cells, and in HSE06 no neutral atom was stable at any of 58 sites, as measured carriers and muons imply. A hydroxyl beside two trapped electrons, which was searched after that check, is stabler than the cell's lowest H⁺ at the edge in one of them in DD-PBE0 and HISS, and in none in r²SCAN or HSE06. With no bar set, H⁻'s filled level there (at the 50 or so sites where it stood out from the valence band) was on average 27% shallower in HSE06 than a measured state that grows with H but may be OH's, and 3 to 6% deeper in HISS and DD-PBE0. Five of hydrogen's harmonic wavenumbers in crystalline ZnO and In₂O₃ were 5.3% from measured ones in r²SCAN (root mean square, with the stretches' anharmonicity taken out), which just misses our bar of 5%. HSE06's gap of amorphous InGaZnO₄ is 21% under measured ones, and DD-PBE0's and HISS's are 8 to 9% over."}], "members": [{"member": "In₂O₃, in cells of 150 atoms, cooled at 30 K/ps", "note": "6 cells have it, and the standard error is about 0.11. In 6 of those cells it rests on a trap that is shallow in r²SCAN, and half or more of such forms ionised in a larger cell of an In–Ga–Zn oxide.", "r²SCAN": 1.33, "HSE06": 1.19, "DD-PBE0": 0.93, "HISS": 0.85, "HSE06, relaxed": 1.13}, {"member": "In₂O₃, in cells of 180 atoms, cooled at 30 K/ps", "note": "7 cells have it, and the standard error is about 0.07. In 6 of those cells it rests on a trap that is shallow in r²SCAN, and half or more of such forms ionised in a larger cell.", "r²SCAN": 1.12, "HSE06": 0.98, "DD-PBE0": 0.7, "HISS": 0.71, "HSE06, relaxed": 0.93}], "agreement": {"margin": 0.16, "all methods": {"on_each_member's_sign": {"agree": 2, "disagree": 0}, "on_each_pair's_order": {"agree": 0, "disagree": 0, "too_close_to_tell": 1}}, "HSE06 against r²SCAN": {"on_each_member's_sign": {"agree": 2, "disagree": 0}, "on_each_pair's_order": {"agree": 1, "disagree": 0}, "mean_difference": -0.14, "mean_absolute_difference_as_percent_of_the_mean_size": 11.4, "mean_absolute_difference_in_changes_between_members_as_percent_of_their_mean_size": 0.0}, "DD-PBE0 against r²SCAN": {"on_each_member's_sign": {"agree": 2, "disagree": 0}, "on_each_pair's_order": {"agree": 1, "disagree": 0}, "mean_difference": -0.41, "mean_absolute_difference_as_percent_of_the_mean_size": 33.5, "mean_absolute_difference_in_changes_between_members_as_percent_of_their_mean_size": 9.5}, "HISS against r²SCAN": {"on_each_member's_sign": {"agree": 2, "disagree": 0}, "on_each_pair's_order": {"agree": 0, "disagree": 0, "too_close_to_tell": 1}, "mean_difference": -0.445, "mean_absolute_difference_as_percent_of_the_mean_size": 36.3, "mean_absolute_difference_in_changes_between_members_as_percent_of_their_mean_size": 33.3}, "HSE06, relaxed against r²SCAN": {"on_each_member's_sign": {"agree": 2, "disagree": 0}, "on_each_pair's_order": {"agree": 1, "disagree": 0}, "mean_difference": -0.195, "mean_absolute_difference_as_percent_of_the_mean_size": 15.9, "mean_absolute_difference_in_changes_between_members_as_percent_of_their_mean_size": 4.8}}}, {"quantity": "the mean over cells of a cell's lowest formation energy at charge +1, with the Fermi level at the conduction edge, in eV", "methods_and_checks": [{"for": ["In₂O₃, in cells of 150 atoms, cooled at 30 K/ps"], "about": "Plane-wave PAW DFT, in periodic amorphous cells of 52 to 72 metal atoms that a learned potential quenched and r²SCAN relaxed. r²SCAN found the structures, and the hybrids are single points there. DD-PBE0 has 1/ε∞ of exact exchange, and HISS is a double range-separated hybrid. \"HSE06, relaxed\" is no single point, but has each structure converged again in HSE06. The hybrids ran only at each cell's weightiest sites and saddles, of which there are mostly 10 to 25. The film wasn't annealed about the proton. At −1, H may be H⁻ on metal, or a hydroxyl beside two electrons that metals trap, which in In–Ga–Zn oxides is usually the lower. The methods share their cells, so they can agree on a difference that is only the cells' scatter, and the margin is only about one standard error of a difference. A formation energy has the Fermi level at the same method's conduction edge, with the atoms at rest, counts O from ½O₂ and H from ½H₂, and has Kumagai and Oba's correction for a charge's images, as the mean over the cell's converged structures at that charge. The level is the Fermi level at which the lowest forms that were found at the two charges tie, wherever they lie in the cell. It's counted from that edge, so one in the gap is negative. Nothing that this method gives for defects in this film has been checked against measurements. Against six measured amorphous oxides with Sn or Mg, HSE06's gaps were on average 31% too narrow, and HISS's and DD-PBE0's 12 and 15% off (root mean squares). What follows is of the same method in oxides of In, Ga and Zn alone. We found no measured thermodynamic level or formation energy of this defect in an amorphous film, so those and their trends with composition are unchecked. r²SCAN and HSE06 make H a shallow donor in crystalline ZnO, In₂O₃ and β-Ga₂O₃, as H or muonium is observed to be, while DD-PBE0 and HISS put its (+1/−1) level 0.3 eV under β-Ga₂O₃'s conduction edge. In dense amorphous InGaZnO₄ each method makes the lowest H⁺ stabler than the lowest H⁻ up to the conduction edge, in all eight cells, and in HSE06 no neutral atom was stable at any of 58 sites, as measured carriers and muons imply. A hydroxyl beside two trapped electrons, which was searched after that check, is stabler than the cell's lowest H⁺ at the edge in one of them in DD-PBE0 and HISS, and in none in r²SCAN or HSE06. With no bar set, H⁻'s filled level there (at the 50 or so sites where it stood out from the valence band) was on average 27% shallower in HSE06 than a measured state that grows with H but may be OH's, and 3 to 6% deeper in HISS and DD-PBE0. Five of hydrogen's harmonic wavenumbers in crystalline ZnO and In₂O₃ were 5.3% from measured ones in r²SCAN (root mean square, with the stretches' anharmonicity taken out), which just misses our bar of 5%. HSE06's gap of amorphous InGaZnO₄ is 21% under measured ones, and DD-PBE0's and HISS's are 8 to 9% over."}, {"for": ["In₂O₃, in cells of 180 atoms, cooled at 30 K/ps"], "about": "Plane-wave PAW DFT, in periodic amorphous cells of about 72 metal atoms that a learned potential quenched and r²SCAN relaxed. r²SCAN found the structures, and the hybrids are single points there. DD-PBE0 has 1/ε∞ of exact exchange, and HISS is a double range-separated hybrid. \"HSE06, relaxed\" is no single point, but has each structure converged again in HSE06. The hybrids ran only at each cell's weightiest sites and saddles, of which there are mostly 10 to 25. The film wasn't annealed about the proton. At −1, H may be H⁻ on metal, or a hydroxyl beside two electrons that metals trap, which in In–Ga–Zn oxides is usually the lower. The methods share their cells, so they can agree on a difference that is only the cells' scatter, and the margin is only about one standard error of a difference. A formation energy has the Fermi level at the same method's conduction edge, with the atoms at rest, counts O from ½O₂ and H from ½H₂, and has Kumagai and Oba's correction for a charge's images, as the mean over the cell's converged structures at that charge. The level is the Fermi level at which the lowest forms that were found at the two charges tie, wherever they lie in the cell. It's counted from that edge, so one in the gap is negative. We found no measured thermodynamic level or formation energy of this defect in an amorphous film, so those and their trends with composition are unchecked. r²SCAN and HSE06 make H a shallow donor in crystalline ZnO, In₂O₃ and β-Ga₂O₃, as H or muonium is observed to be, while DD-PBE0 and HISS put its (+1/−1) level 0.3 eV under β-Ga₂O₃'s conduction edge. In dense amorphous InGaZnO₄ each method makes the lowest H⁺ stabler than the lowest H⁻ up to the conduction edge, in all eight cells, and in HSE06 no neutral atom was stable at any of 58 sites, as measured carriers and muons imply. A hydroxyl beside two trapped electrons, which was searched after that check, is stabler than the cell's lowest H⁺ at the edge in one of them in DD-PBE0 and HISS, and in none in r²SCAN or HSE06. With no bar set, H⁻'s filled level there (at the 50 or so sites where it stood out from the valence band) was on average 27% shallower in HSE06 than a measured state that grows with H but may be OH's, and 3 to 6% deeper in HISS and DD-PBE0. Five of hydrogen's harmonic wavenumbers in crystalline ZnO and In₂O₃ were 5.3% from measured ones in r²SCAN (root mean square, with the stretches' anharmonicity taken out), which just misses our bar of 5%. HSE06's gap of amorphous InGaZnO₄ is 21% under measured ones, and DD-PBE0's and HISS's are 8 to 9% over."}], "members": [{"member": "In₂O₃, in cells of 150 atoms, cooled at 30 K/ps", "note": "6 cells have it, and the standard error is about 0.04.", "r²SCAN": -1.79, "HSE06": -1.73, "DD-PBE0": -1.47, "HISS": -1.43, "HSE06, relaxed": -1.69}, {"member": "In₂O₃, in cells of 180 atoms, cooled at 30 K/ps", "note": "7 cells have it, and the standard error is about 0.04.", "r²SCAN": -1.84, "HSE06": -1.69, "DD-PBE0": -1.42, "HISS": -1.39, "HSE06, relaxed": -1.65}], "agreement": {"margin": 0.06, "all methods": {"on_each_member's_sign": {"agree": 2, "disagree": 0}, "on_each_pair's_order": {"agree": 0, "disagree": 0, "too_close_to_tell": 1}}, "HSE06 against r²SCAN": {"on_each_member's_sign": {"agree": 2, "disagree": 0}, "on_each_pair's_order": {"agree": 0, "disagree": 0, "too_close_to_tell": 1}, "mean_difference": 0.105, "mean_absolute_difference_as_percent_of_the_mean_size": 5.8, "mean_absolute_difference_in_changes_between_members_as_percent_of_their_mean_size": null}, "DD-PBE0 against r²SCAN": {"on_each_member's_sign": {"agree": 2, "disagree": 0}, "on_each_pair's_order": {"agree": 0, "disagree": 0, "too_close_to_tell": 1}, "mean_difference": 0.37, "mean_absolute_difference_as_percent_of_the_mean_size": 20.4, "mean_absolute_difference_in_changes_between_members_as_percent_of_their_mean_size": null}, "HISS against r²SCAN": {"on_each_member's_sign": {"agree": 2, "disagree": 0}, "on_each_pair's_order": {"agree": 0, "disagree": 0, "too_close_to_tell": 1}, "mean_difference": 0.405, "mean_absolute_difference_as_percent_of_the_mean_size": 22.3, "mean_absolute_difference_in_changes_between_members_as_percent_of_their_mean_size": null}, "HSE06, relaxed against r²SCAN": {"on_each_member's_sign": {"agree": 2, "disagree": 0}, "on_each_pair's_order": {"agree": 0, "disagree": 0, "too_close_to_tell": 1}, "mean_difference": 0.145, "mean_absolute_difference_as_percent_of_the_mean_size": 8.0, "mean_absolute_difference_in_changes_between_members_as_percent_of_their_mean_size": null}}}, {"quantity": "the mean over cells of a cell's lowest formation energy at charge −1 as H⁻, with the Fermi level at the conduction edge, in eV", "methods_and_checks": [{"for": ["In₂O₃, in cells of 150 atoms, cooled at 30 K/ps"], "about": "Plane-wave PAW DFT, in periodic amorphous cells of 52 to 72 metal atoms that a learned potential quenched and r²SCAN relaxed. r²SCAN found the structures, and the hybrids are single points there. DD-PBE0 has 1/ε∞ of exact exchange, and HISS is a double range-separated hybrid. \"HSE06, relaxed\" is no single point, but has each structure converged again in HSE06. The hybrids ran only at each cell's weightiest sites and saddles, of which there are mostly 10 to 25. The film wasn't annealed about the proton. At −1, H may be H⁻ on metal, or a hydroxyl beside two electrons that metals trap, which in In–Ga–Zn oxides is usually the lower. The methods share their cells, so they can agree on a difference that is only the cells' scatter, and the margin is only about one standard error of a difference. A formation energy has the Fermi level at the same method's conduction edge, with the atoms at rest, counts O from ½O₂ and H from ½H₂, and has Kumagai and Oba's correction for a charge's images, as the mean over the cell's converged structures at that charge. The level is the Fermi level at which the lowest forms that were found at the two charges tie, wherever they lie in the cell. It's counted from that edge, so one in the gap is negative. Nothing that this method gives for defects in this film has been checked against measurements. Against six measured amorphous oxides with Sn or Mg, HSE06's gaps were on average 31% too narrow, and HISS's and DD-PBE0's 12 and 15% off (root mean squares). What follows is of the same method in oxides of In, Ga and Zn alone. We found no measured thermodynamic level or formation energy of this defect in an amorphous film, so those and their trends with composition are unchecked. r²SCAN and HSE06 make H a shallow donor in crystalline ZnO, In₂O₃ and β-Ga₂O₃, as H or muonium is observed to be, while DD-PBE0 and HISS put its (+1/−1) level 0.3 eV under β-Ga₂O₃'s conduction edge. In dense amorphous InGaZnO₄ each method makes the lowest H⁺ stabler than the lowest H⁻ up to the conduction edge, in all eight cells, and in HSE06 no neutral atom was stable at any of 58 sites, as measured carriers and muons imply. A hydroxyl beside two trapped electrons, which was searched after that check, is stabler than the cell's lowest H⁺ at the edge in one of them in DD-PBE0 and HISS, and in none in r²SCAN or HSE06. With no bar set, H⁻'s filled level there (at the 50 or so sites where it stood out from the valence band) was on average 27% shallower in HSE06 than a measured state that grows with H but may be OH's, and 3 to 6% deeper in HISS and DD-PBE0. Five of hydrogen's harmonic wavenumbers in crystalline ZnO and In₂O₃ were 5.3% from measured ones in r²SCAN (root mean square, with the stretches' anharmonicity taken out), which just misses our bar of 5%. HSE06's gap of amorphous InGaZnO₄ is 21% under measured ones, and DD-PBE0's and HISS's are 8 to 9% over."}, {"for": ["In₂O₃, in cells of 180 atoms, cooled at 30 K/ps"], "about": "Plane-wave PAW DFT, in periodic amorphous cells of about 72 metal atoms that a learned potential quenched and r²SCAN relaxed. r²SCAN found the structures, and the hybrids are single points there. DD-PBE0 has 1/ε∞ of exact exchange, and HISS is a double range-separated hybrid. \"HSE06, relaxed\" is no single point, but has each structure converged again in HSE06. The hybrids ran only at each cell's weightiest sites and saddles, of which there are mostly 10 to 25. The film wasn't annealed about the proton. At −1, H may be H⁻ on metal, or a hydroxyl beside two electrons that metals trap, which in In–Ga–Zn oxides is usually the lower. The methods share their cells, so they can agree on a difference that is only the cells' scatter, and the margin is only about one standard error of a difference. A formation energy has the Fermi level at the same method's conduction edge, with the atoms at rest, counts O from ½O₂ and H from ½H₂, and has Kumagai and Oba's correction for a charge's images, as the mean over the cell's converged structures at that charge. The level is the Fermi level at which the lowest forms that were found at the two charges tie, wherever they lie in the cell. It's counted from that edge, so one in the gap is negative. We found no measured thermodynamic level or formation energy of this defect in an amorphous film, so those and their trends with composition are unchecked. r²SCAN and HSE06 make H a shallow donor in crystalline ZnO, In₂O₃ and β-Ga₂O₃, as H or muonium is observed to be, while DD-PBE0 and HISS put its (+1/−1) level 0.3 eV under β-Ga₂O₃'s conduction edge. In dense amorphous InGaZnO₄ each method makes the lowest H⁺ stabler than the lowest H⁻ up to the conduction edge, in all eight cells, and in HSE06 no neutral atom was stable at any of 58 sites, as measured carriers and muons imply. A hydroxyl beside two trapped electrons, which was searched after that check, is stabler than the cell's lowest H⁺ at the edge in one of them in DD-PBE0 and HISS, and in none in r²SCAN or HSE06. With no bar set, H⁻'s filled level there (at the 50 or so sites where it stood out from the valence band) was on average 27% shallower in HSE06 than a measured state that grows with H but may be OH's, and 3 to 6% deeper in HISS and DD-PBE0. Five of hydrogen's harmonic wavenumbers in crystalline ZnO and In₂O₃ were 5.3% from measured ones in r²SCAN (root mean square, with the stretches' anharmonicity taken out), which just misses our bar of 5%. HSE06's gap of amorphous InGaZnO₄ is 21% under measured ones, and DD-PBE0's and HISS's are 8 to 9% over."}], "members": [{"member": "In₂O₃, in cells of 150 atoms, cooled at 30 K/ps", "note": "6 cells have it, and the standard error is about 0.10.", "r²SCAN": 1.42, "HSE06": 1.31, "DD-PBE0": 1.05, "HISS": 0.83, "HSE06, relaxed": 1.26}, {"member": "In₂O₃, in cells of 180 atoms, cooled at 30 K/ps", "note": "7 cells have it, and the standard error is about 0.09.", "r²SCAN": 1.2, "HSE06": 1.06, "DD-PBE0": 0.79, "HISS": 0.59, "HSE06, relaxed": 1.03}], "agreement": {"margin": 0.14, "all methods": {"on_each_member's_sign": {"agree": 2, "disagree": 0}, "on_each_pair's_order": {"agree": 1, "disagree": 0}}, "HSE06 against r²SCAN": {"on_each_member's_sign": {"agree": 2, "disagree": 0}, "on_each_pair's_order": {"agree": 1, "disagree": 0}, "mean_difference": -0.125, "mean_absolute_difference_as_percent_of_the_mean_size": 9.5, "mean_absolute_difference_in_changes_between_members_as_percent_of_their_mean_size": 13.6}, "DD-PBE0 against r²SCAN": {"on_each_member's_sign": {"agree": 2, "disagree": 0}, "on_each_pair's_order": {"agree": 1, "disagree": 0}, "mean_difference": -0.39, "mean_absolute_difference_as_percent_of_the_mean_size": 29.8, "mean_absolute_difference_in_changes_between_members_as_percent_of_their_mean_size": 18.2}, "HISS against r²SCAN": {"on_each_member's_sign": {"agree": 2, "disagree": 0}, "on_each_pair's_order": {"agree": 1, "disagree": 0}, "mean_difference": -0.6, "mean_absolute_difference_as_percent_of_the_mean_size": 45.8, "mean_absolute_difference_in_changes_between_members_as_percent_of_their_mean_size": 9.1}, "HSE06, relaxed against r²SCAN": {"on_each_member's_sign": {"agree": 2, "disagree": 0}, "on_each_pair's_order": {"agree": 1, "disagree": 0}, "mean_difference": -0.165, "mean_absolute_difference_as_percent_of_the_mean_size": 12.6, "mean_absolute_difference_in_changes_between_members_as_percent_of_their_mean_size": 4.5}}}, {"quantity": "the mean over cells of the long-range barrier at charge +1, in eV", "methods_and_checks": [{"for": ["In₂O₃, in cells of 150 atoms, cooled at 30 K/ps"], "about": "Plane-wave PAW DFT, in periodic amorphous cells of 52 to 72 metal atoms that a learned potential quenched and r²SCAN relaxed. r²SCAN found the structures, and the hybrids are single points there. DD-PBE0 has 1/ε∞ of exact exchange, and HISS is a double range-separated hybrid. \"HSE06, relaxed\" is no single point, but has each structure converged again in HSE06. The hybrids ran only at each cell's weightiest sites and saddles, of which there are mostly 10 to 25. The film wasn't annealed about the proton. At −1, H may be H⁻ on metal, or a hydroxyl beside two electrons that metals trap, which in In–Ga–Zn oxides is usually the lower. The methods share their cells, so they can agree on a difference that is only the cells' scatter, and the margin is only about one standard error of a difference. D is the diffusivity of one defect of charge +1 on a cell's network of hops, and the barrier is that of the lowest way across it. D at the edge is for the Fermi level at the conduction edge, if the proton freely becomes the cell's lowest hydride or, where that was searched, its lowest hydroxyl beside two trapped electrons, which are assumed not to move. It counts H's own three modes in each. A hydride can in fact hop, which may raise it by several decades where the (+1/−1) level is in the gap, while a lower form at −1 would lower it. Nothing that this method gives for defects in this film has been checked against measurements. Against six measured amorphous oxides with Sn or Mg, HSE06's gaps were on average 31% too narrow, and HISS's and DD-PBE0's 12 and 15% off (root mean squares). What follows is of the same method in oxides of In, Ga and Zn alone. For H⁺ in crystalline In₂O₃, HSE06's diffusivity at 450 °C was 6 times the measured one, within our bar of 30 times, but its activation energy was 44% (0.21 eV) too high, which misses our bar of 25%. In amorphous InGaZnO₄, HSE06's diffusivity (a geometric mean of eight cells) was off from four measured ones by a factor of 12 (from the logarithms' root mean square), within the bar of 30, being about 12 times too low at 100 °C and 19 times too high at 400. Its activation energy was 54% (0.44 eV) over the slope through those four, which misses the bar of 25%, and the other methods' were 46 to 68% over. The search was widened after the first comparison, in which HSE06 had a factor of 14 and 61%. The four are from one study, by way of a later paper's figure, of films rich in H whose ratio we took to be 1:1:1, and don't lie on one line: deuterium's slope up to 200 °C is 0.89 eV, and H's from 300 °C is 1.29. In crystalline ZnO, where we set no bar as measured slopes disagree, HSE06's diffusivity at 300 °C was about 85 times two measured ones, which traps may lower. Models of films' anneals and transistors' drift that were built on like calculations have missed their tests against measurements."}, {"for": ["In₂O₃, in cells of 180 atoms, cooled at 30 K/ps"], "about": "Plane-wave PAW DFT, in periodic amorphous cells of about 72 metal atoms that a learned potential quenched and r²SCAN relaxed. r²SCAN found the structures, and the hybrids are single points there. DD-PBE0 has 1/ε∞ of exact exchange, and HISS is a double range-separated hybrid. \"HSE06, relaxed\" is no single point, but has each structure converged again in HSE06. The hybrids ran only at each cell's weightiest sites and saddles, of which there are mostly 10 to 25. The film wasn't annealed about the proton. At −1, H may be H⁻ on metal, or a hydroxyl beside two electrons that metals trap, which in In–Ga–Zn oxides is usually the lower. The methods share their cells, so they can agree on a difference that is only the cells' scatter, and the margin is only about one standard error of a difference. D is the diffusivity of one defect of charge +1 on a cell's network of hops, and the barrier is that of the lowest way across it. D at the edge is for the Fermi level at the conduction edge, if the proton freely becomes the cell's lowest hydride or, where that was searched, its lowest hydroxyl beside two trapped electrons, which are assumed not to move. It counts H's own three modes in each. A hydride can in fact hop, which may raise it by several decades where the (+1/−1) level is in the gap, while a lower form at −1 would lower it. For H⁺ in crystalline In₂O₃, HSE06's diffusivity at 450 °C was 6 times the measured one, within our bar of 30 times, but its activation energy was 44% (0.21 eV) too high, which misses our bar of 25%. In amorphous InGaZnO₄, HSE06's diffusivity (a geometric mean of eight cells) was off from four measured ones by a factor of 12 (from the logarithms' root mean square), within the bar of 30, being about 12 times too low at 100 °C and 19 times too high at 400. Its activation energy was 54% (0.44 eV) over the slope through those four, which misses the bar of 25%, and the other methods' were 46 to 68% over. The search was widened after the first comparison, in which HSE06 had a factor of 14 and 61%. The four are from one study, by way of a later paper's figure, of films rich in H whose ratio we took to be 1:1:1, and don't lie on one line: deuterium's slope up to 200 °C is 0.89 eV, and H's from 300 °C is 1.29. In crystalline ZnO, where we set no bar as measured slopes disagree, HSE06's diffusivity at 300 °C was about 85 times two measured ones, which traps may lower. Models of films' anneals and transistors' drift that were built on like calculations have missed their tests against measurements."}], "members": [{"member": "In₂O₃, in cells of 150 atoms, cooled at 30 K/ps", "note": "6 cells have it, and the standard error is about 0.04.", "r²SCAN": 1.33, "HSE06": 1.36, "DD-PBE0": 1.35, "HISS": 1.4, "HSE06, relaxed": 1.35}, {"member": "In₂O₃, in cells of 180 atoms, cooled at 30 K/ps", "note": "7 cells have it, and the standard error is about 0.04.", "r²SCAN": 1.34, "HSE06": 1.33, "DD-PBE0": 1.33, "HISS": 1.42, "HSE06, relaxed": 1.32}], "agreement": {"margin": 0.06, "all methods": {"on_each_member's_sign": {"agree": 2, "disagree": 0}, "on_each_pair's_order": {"agree": 0, "disagree": 0, "too_close_to_tell": 1}}, "HSE06 against r²SCAN": {"on_each_member's_sign": {"agree": 2, "disagree": 0}, "on_each_pair's_order": {"agree": 0, "disagree": 0, "too_close_to_tell": 1}, "mean_difference": 0.01, "mean_absolute_difference_as_percent_of_the_mean_size": 1.5, "mean_absolute_difference_in_changes_between_members_as_percent_of_their_mean_size": null}, "DD-PBE0 against r²SCAN": {"on_each_member's_sign": {"agree": 2, "disagree": 0}, "on_each_pair's_order": {"agree": 0, "disagree": 0, "too_close_to_tell": 1}, "mean_difference": 0.005, "mean_absolute_difference_as_percent_of_the_mean_size": 1.1, "mean_absolute_difference_in_changes_between_members_as_percent_of_their_mean_size": null}, "HISS against r²SCAN": {"on_each_member's_sign": {"agree": 2, "disagree": 0}, "on_each_pair's_order": {"agree": 0, "disagree": 0, "too_close_to_tell": 1}, "mean_difference": 0.075, "mean_absolute_difference_as_percent_of_the_mean_size": 5.6, "mean_absolute_difference_in_changes_between_members_as_percent_of_their_mean_size": null}, "HSE06, relaxed against r²SCAN": {"on_each_member's_sign": {"agree": 2, "disagree": 0}, "on_each_pair's_order": {"agree": 0, "disagree": 0, "too_close_to_tell": 1}, "mean_difference": 0.0, "mean_absolute_difference_as_percent_of_the_mean_size": 1.5, "mean_absolute_difference_in_changes_between_members_as_percent_of_their_mean_size": null}}}, {"quantity": "the mean over cells of the formation energy at charge +1 at the top of the lowest way of hops across a cell, with the Fermi level at the conduction edge, in eV", "methods_and_checks": [{"for": ["In₂O₃, in cells of 150 atoms, cooled at 30 K/ps"], "about": "Plane-wave PAW DFT, in periodic amorphous cells of 52 to 72 metal atoms that a learned potential quenched and r²SCAN relaxed. r²SCAN found the structures, and the hybrids are single points there. DD-PBE0 has 1/ε∞ of exact exchange, and HISS is a double range-separated hybrid. \"HSE06, relaxed\" is no single point, but has each structure converged again in HSE06. The hybrids ran only at each cell's weightiest sites and saddles, of which there are mostly 10 to 25. The film wasn't annealed about the proton. At −1, H may be H⁻ on metal, or a hydroxyl beside two electrons that metals trap, which in In–Ga–Zn oxides is usually the lower. The methods share their cells, so they can agree on a difference that is only the cells' scatter, and the margin is only about one standard error of a difference. A formation energy has the Fermi level at the same method's conduction edge, with the atoms at rest, counts O from ½O₂ and H from ½H₂, and has Kumagai and Oba's correction for a charge's images, as the mean over the cell's converged structures at that charge. The level is the Fermi level at which the lowest forms that were found at the two charges tie, wherever they lie in the cell. It's counted from that edge, so one in the gap is negative. Nothing that this method gives for defects in this film has been checked against measurements. Against six measured amorphous oxides with Sn or Mg, HSE06's gaps were on average 31% too narrow, and HISS's and DD-PBE0's 12 and 15% off (root mean squares). What follows is of the same method in oxides of In, Ga and Zn alone. For H⁺ in crystalline In₂O₃, HSE06's diffusivity at 450 °C was 6 times the measured one, within our bar of 30 times, but its activation energy was 44% (0.21 eV) too high, which misses our bar of 25%. In amorphous InGaZnO₄, HSE06's diffusivity (a geometric mean of eight cells) was off from four measured ones by a factor of 12 (from the logarithms' root mean square), within the bar of 30, being about 12 times too low at 100 °C and 19 times too high at 400. Its activation energy was 54% (0.44 eV) over the slope through those four, which misses the bar of 25%, and the other methods' were 46 to 68% over. The search was widened after the first comparison, in which HSE06 had a factor of 14 and 61%. The four are from one study, by way of a later paper's figure, of films rich in H whose ratio we took to be 1:1:1, and don't lie on one line: deuterium's slope up to 200 °C is 0.89 eV, and H's from 300 °C is 1.29. In crystalline ZnO, where we set no bar as measured slopes disagree, HSE06's diffusivity at 300 °C was about 85 times two measured ones, which traps may lower. Models of films' anneals and transistors' drift that were built on like calculations have missed their tests against measurements."}, {"for": ["In₂O₃, in cells of 180 atoms, cooled at 30 K/ps"], "about": "Plane-wave PAW DFT, in periodic amorphous cells of about 72 metal atoms that a learned potential quenched and r²SCAN relaxed. r²SCAN found the structures, and the hybrids are single points there. DD-PBE0 has 1/ε∞ of exact exchange, and HISS is a double range-separated hybrid. \"HSE06, relaxed\" is no single point, but has each structure converged again in HSE06. The hybrids ran only at each cell's weightiest sites and saddles, of which there are mostly 10 to 25. The film wasn't annealed about the proton. At −1, H may be H⁻ on metal, or a hydroxyl beside two electrons that metals trap, which in In–Ga–Zn oxides is usually the lower. The methods share their cells, so they can agree on a difference that is only the cells' scatter, and the margin is only about one standard error of a difference. A formation energy has the Fermi level at the same method's conduction edge, with the atoms at rest, counts O from ½O₂ and H from ½H₂, and has Kumagai and Oba's correction for a charge's images, as the mean over the cell's converged structures at that charge. The level is the Fermi level at which the lowest forms that were found at the two charges tie, wherever they lie in the cell. It's counted from that edge, so one in the gap is negative. For H⁺ in crystalline In₂O₃, HSE06's diffusivity at 450 °C was 6 times the measured one, within our bar of 30 times, but its activation energy was 44% (0.21 eV) too high, which misses our bar of 25%. In amorphous InGaZnO₄, HSE06's diffusivity (a geometric mean of eight cells) was off from four measured ones by a factor of 12 (from the logarithms' root mean square), within the bar of 30, being about 12 times too low at 100 °C and 19 times too high at 400. Its activation energy was 54% (0.44 eV) over the slope through those four, which misses the bar of 25%, and the other methods' were 46 to 68% over. The search was widened after the first comparison, in which HSE06 had a factor of 14 and 61%. The four are from one study, by way of a later paper's figure, of films rich in H whose ratio we took to be 1:1:1, and don't lie on one line: deuterium's slope up to 200 °C is 0.89 eV, and H's from 300 °C is 1.29. In crystalline ZnO, where we set no bar as measured slopes disagree, HSE06's diffusivity at 300 °C was about 85 times two measured ones, which traps may lower. Models of films' anneals and transistors' drift that were built on like calculations have missed their tests against measurements."}], "members": [{"member": "In₂O₃, in cells of 150 atoms, cooled at 30 K/ps", "note": "6 cells have it, and the standard error is about 0.03.", "r²SCAN": -0.46, "HSE06": -0.38, "DD-PBE0": -0.12, "HISS": -0.03, "HSE06, relaxed": -0.34}, {"member": "In₂O₃, in cells of 180 atoms, cooled at 30 K/ps", "note": "7 cells have it, and the standard error is about 0.03.", "r²SCAN": -0.5, "HSE06": -0.36, "DD-PBE0": -0.09, "HISS": 0.03, "HSE06, relaxed": -0.33}], "agreement": {"margin": 0.05, "all methods": {"on_each_member's_sign": {"agree": 0, "disagree": 0, "too_close_to_tell": 2}, "on_each_pair's_order": {"agree": 0, "disagree": 0, "too_close_to_tell": 1}}, "HSE06 against r²SCAN": {"on_each_member's_sign": {"agree": 2, "disagree": 0}, "on_each_pair's_order": {"agree": 0, "disagree": 0, "too_close_to_tell": 1}, "mean_difference": 0.11, "mean_absolute_difference_as_percent_of_the_mean_size": 22.9, "mean_absolute_difference_in_changes_between_members_as_percent_of_their_mean_size": null}, "DD-PBE0 against r²SCAN": {"on_each_member's_sign": {"agree": 2, "disagree": 0}, "on_each_pair's_order": {"agree": 0, "disagree": 0, "too_close_to_tell": 1}, "mean_difference": 0.375, "mean_absolute_difference_as_percent_of_the_mean_size": 78.1, "mean_absolute_difference_in_changes_between_members_as_percent_of_their_mean_size": null}, "HISS against r²SCAN": {"on_each_member's_sign": {"agree": 0, "disagree": 0, "too_close_to_tell": 2}, "on_each_pair's_order": {"agree": 0, "disagree": 0, "too_close_to_tell": 1}, "mean_difference": 0.48, "mean_absolute_difference_as_percent_of_the_mean_size": 100.0, "mean_absolute_difference_in_changes_between_members_as_percent_of_their_mean_size": null}, "HSE06, relaxed against r²SCAN": {"on_each_member's_sign": {"agree": 2, "disagree": 0}, "on_each_pair's_order": {"agree": 0, "disagree": 0, "too_close_to_tell": 1}, "mean_difference": 0.145, "mean_absolute_difference_as_percent_of_the_mean_size": 30.2, "mean_absolute_difference_in_changes_between_members_as_percent_of_their_mean_size": null}}}, {"quantity": "the mean over cells of log10 of D, in cm²/s, at 300 °C", "methods_and_checks": [{"for": ["In₂O₃, in cells of 150 atoms, cooled at 30 K/ps"], "about": "Plane-wave PAW DFT, in periodic amorphous cells of 52 to 72 metal atoms that a learned potential quenched and r²SCAN relaxed. r²SCAN found the structures, and the hybrids are single points there. DD-PBE0 has 1/ε∞ of exact exchange, and HISS is a double range-separated hybrid. \"HSE06, relaxed\" is no single point, but has each structure converged again in HSE06. The hybrids ran only at each cell's weightiest sites and saddles, of which there are mostly 10 to 25. The film wasn't annealed about the proton. At −1, H may be H⁻ on metal, or a hydroxyl beside two electrons that metals trap, which in In–Ga–Zn oxides is usually the lower. The methods share their cells, so they can agree on a difference that is only the cells' scatter, and the margin is only about one standard error of a difference. D is the diffusivity of one defect of charge +1 on a cell's network of hops, and the barrier is that of the lowest way across it. D at the edge is for the Fermi level at the conduction edge, if the proton freely becomes the cell's lowest hydride or, where that was searched, its lowest hydroxyl beside two trapped electrons, which are assumed not to move. It counts H's own three modes in each. A hydride can in fact hop, which may raise it by several decades where the (+1/−1) level is in the gap, while a lower form at −1 would lower it. Nothing that this method gives for defects in this film has been checked against measurements. Against six measured amorphous oxides with Sn or Mg, HSE06's gaps were on average 31% too narrow, and HISS's and DD-PBE0's 12 and 15% off (root mean squares). What follows is of the same method in oxides of In, Ga and Zn alone. For H⁺ in crystalline In₂O₃, HSE06's diffusivity at 450 °C was 6 times the measured one, within our bar of 30 times, but its activation energy was 44% (0.21 eV) too high, which misses our bar of 25%. In amorphous InGaZnO₄, HSE06's diffusivity (a geometric mean of eight cells) was off from four measured ones by a factor of 12 (from the logarithms' root mean square), within the bar of 30, being about 12 times too low at 100 °C and 19 times too high at 400. Its activation energy was 54% (0.44 eV) over the slope through those four, which misses the bar of 25%, and the other methods' were 46 to 68% over. The search was widened after the first comparison, in which HSE06 had a factor of 14 and 61%. The four are from one study, by way of a later paper's figure, of films rich in H whose ratio we took to be 1:1:1, and don't lie on one line: deuterium's slope up to 200 °C is 0.89 eV, and H's from 300 °C is 1.29. In crystalline ZnO, where we set no bar as measured slopes disagree, HSE06's diffusivity at 300 °C was about 85 times two measured ones, which traps may lower. Models of films' anneals and transistors' drift that were built on like calculations have missed their tests against measurements."}, {"for": ["In₂O₃, in cells of 180 atoms, cooled at 30 K/ps"], "about": "Plane-wave PAW DFT, in periodic amorphous cells of about 72 metal atoms that a learned potential quenched and r²SCAN relaxed. r²SCAN found the structures, and the hybrids are single points there. DD-PBE0 has 1/ε∞ of exact exchange, and HISS is a double range-separated hybrid. \"HSE06, relaxed\" is no single point, but has each structure converged again in HSE06. The hybrids ran only at each cell's weightiest sites and saddles, of which there are mostly 10 to 25. The film wasn't annealed about the proton. At −1, H may be H⁻ on metal, or a hydroxyl beside two electrons that metals trap, which in In–Ga–Zn oxides is usually the lower. The methods share their cells, so they can agree on a difference that is only the cells' scatter, and the margin is only about one standard error of a difference. D is the diffusivity of one defect of charge +1 on a cell's network of hops, and the barrier is that of the lowest way across it. D at the edge is for the Fermi level at the conduction edge, if the proton freely becomes the cell's lowest hydride or, where that was searched, its lowest hydroxyl beside two trapped electrons, which are assumed not to move. It counts H's own three modes in each. A hydride can in fact hop, which may raise it by several decades where the (+1/−1) level is in the gap, while a lower form at −1 would lower it. For H⁺ in crystalline In₂O₃, HSE06's diffusivity at 450 °C was 6 times the measured one, within our bar of 30 times, but its activation energy was 44% (0.21 eV) too high, which misses our bar of 25%. In amorphous InGaZnO₄, HSE06's diffusivity (a geometric mean of eight cells) was off from four measured ones by a factor of 12 (from the logarithms' root mean square), within the bar of 30, being about 12 times too low at 100 °C and 19 times too high at 400. Its activation energy was 54% (0.44 eV) over the slope through those four, which misses the bar of 25%, and the other methods' were 46 to 68% over. The search was widened after the first comparison, in which HSE06 had a factor of 14 and 61%. The four are from one study, by way of a later paper's figure, of films rich in H whose ratio we took to be 1:1:1, and don't lie on one line: deuterium's slope up to 200 °C is 0.89 eV, and H's from 300 °C is 1.29. In crystalline ZnO, where we set no bar as measured slopes disagree, HSE06's diffusivity at 300 °C was about 85 times two measured ones, which traps may lower. Models of films' anneals and transistors' drift that were built on like calculations have missed their tests against measurements."}], "members": [{"member": "In₂O₃, in cells of 150 atoms, cooled at 30 K/ps", "note": "6 cells have it, and the standard error is about 0.4.", "r²SCAN": -12.6, "HSE06": -12.5, "DD-PBE0": -12.5, "HISS": -12.9, "HSE06, relaxed": -12.3}, {"member": "In₂O₃, in cells of 180 atoms, cooled at 30 K/ps", "note": "7 cells have it, and the standard error is about 0.2.", "r²SCAN": -12.6, "HSE06": -12.3, "DD-PBE0": -12.3, "HISS": -12.8, "HSE06, relaxed": -12.2}], "agreement": {"margin": 0.64, "all methods": {"on_each_member's_sign": {"agree": 2, "disagree": 0}, "on_each_pair's_order": {"agree": 0, "disagree": 0, "too_close_to_tell": 1}}, "HSE06 against r²SCAN": {"on_each_member's_sign": {"agree": 2, "disagree": 0}, "on_each_pair's_order": {"agree": 0, "disagree": 0, "too_close_to_tell": 1}, "mean_difference": 0.2, "mean_absolute_difference_as_percent_of_the_mean_size": 1.6, "mean_absolute_difference_in_changes_between_members_as_percent_of_their_mean_size": null}, "DD-PBE0 against r²SCAN": {"on_each_member's_sign": {"agree": 2, "disagree": 0}, "on_each_pair's_order": {"agree": 0, "disagree": 0, "too_close_to_tell": 1}, "mean_difference": 0.2, "mean_absolute_difference_as_percent_of_the_mean_size": 1.6, "mean_absolute_difference_in_changes_between_members_as_percent_of_their_mean_size": null}, "HISS against r²SCAN": {"on_each_member's_sign": {"agree": 2, "disagree": 0}, "on_each_pair's_order": {"agree": 0, "disagree": 0, "too_close_to_tell": 1}, "mean_difference": -0.25, "mean_absolute_difference_as_percent_of_the_mean_size": 2.0, "mean_absolute_difference_in_changes_between_members_as_percent_of_their_mean_size": null}, "HSE06, relaxed against r²SCAN": {"on_each_member's_sign": {"agree": 2, "disagree": 0}, "on_each_pair's_order": {"agree": 0, "disagree": 0, "too_close_to_tell": 1}, "mean_difference": 0.35, "mean_absolute_difference_as_percent_of_the_mean_size": 2.8, "mean_absolute_difference_in_changes_between_members_as_percent_of_their_mean_size": null}}}, {"quantity": "the mean over cells of log10 of D at the edge, in cm²/s, at 300 °C", "methods_and_checks": [{"for": ["In₂O₃, in cells of 150 atoms, cooled at 30 K/ps"], "about": "Plane-wave PAW DFT, in periodic amorphous cells of 52 to 72 metal atoms that a learned potential quenched and r²SCAN relaxed. r²SCAN found the structures, and the hybrids are single points there. DD-PBE0 has 1/ε∞ of exact exchange, and HISS is a double range-separated hybrid. \"HSE06, relaxed\" is no single point, but has each structure converged again in HSE06. The hybrids ran only at each cell's weightiest sites and saddles, of which there are mostly 10 to 25. The film wasn't annealed about the proton. At −1, H may be H⁻ on metal, or a hydroxyl beside two electrons that metals trap, which in In–Ga–Zn oxides is usually the lower. The methods share their cells, so they can agree on a difference that is only the cells' scatter, and the margin is only about one standard error of a difference. D is the diffusivity of one defect of charge +1 on a cell's network of hops, and the barrier is that of the lowest way across it. D at the edge is for the Fermi level at the conduction edge, if the proton freely becomes the cell's lowest hydride or, where that was searched, its lowest hydroxyl beside two trapped electrons, which are assumed not to move. It counts H's own three modes in each. A hydride can in fact hop, which may raise it by several decades where the (+1/−1) level is in the gap, while a lower form at −1 would lower it. Nothing that this method gives for defects in this film has been checked against measurements. Against six measured amorphous oxides with Sn or Mg, HSE06's gaps were on average 31% too narrow, and HISS's and DD-PBE0's 12 and 15% off (root mean squares). What follows is of the same method in oxides of In, Ga and Zn alone. For H⁺ in crystalline In₂O₃, HSE06's diffusivity at 450 °C was 6 times the measured one, within our bar of 30 times, but its activation energy was 44% (0.21 eV) too high, which misses our bar of 25%. In amorphous InGaZnO₄, HSE06's diffusivity (a geometric mean of eight cells) was off from four measured ones by a factor of 12 (from the logarithms' root mean square), within the bar of 30, being about 12 times too low at 100 °C and 19 times too high at 400. Its activation energy was 54% (0.44 eV) over the slope through those four, which misses the bar of 25%, and the other methods' were 46 to 68% over. The search was widened after the first comparison, in which HSE06 had a factor of 14 and 61%. The four are from one study, by way of a later paper's figure, of films rich in H whose ratio we took to be 1:1:1, and don't lie on one line: deuterium's slope up to 200 °C is 0.89 eV, and H's from 300 °C is 1.29. In crystalline ZnO, where we set no bar as measured slopes disagree, HSE06's diffusivity at 300 °C was about 85 times two measured ones, which traps may lower. Models of films' anneals and transistors' drift that were built on like calculations have missed their tests against measurements."}, {"for": ["In₂O₃, in cells of 180 atoms, cooled at 30 K/ps"], "about": "Plane-wave PAW DFT, in periodic amorphous cells of about 72 metal atoms that a learned potential quenched and r²SCAN relaxed. r²SCAN found the structures, and the hybrids are single points there. DD-PBE0 has 1/ε∞ of exact exchange, and HISS is a double range-separated hybrid. \"HSE06, relaxed\" is no single point, but has each structure converged again in HSE06. The hybrids ran only at each cell's weightiest sites and saddles, of which there are mostly 10 to 25. The film wasn't annealed about the proton. At −1, H may be H⁻ on metal, or a hydroxyl beside two electrons that metals trap, which in In–Ga–Zn oxides is usually the lower. The methods share their cells, so they can agree on a difference that is only the cells' scatter, and the margin is only about one standard error of a difference. D is the diffusivity of one defect of charge +1 on a cell's network of hops, and the barrier is that of the lowest way across it. D at the edge is for the Fermi level at the conduction edge, if the proton freely becomes the cell's lowest hydride or, where that was searched, its lowest hydroxyl beside two trapped electrons, which are assumed not to move. It counts H's own three modes in each. A hydride can in fact hop, which may raise it by several decades where the (+1/−1) level is in the gap, while a lower form at −1 would lower it. For H⁺ in crystalline In₂O₃, HSE06's diffusivity at 450 °C was 6 times the measured one, within our bar of 30 times, but its activation energy was 44% (0.21 eV) too high, which misses our bar of 25%. In amorphous InGaZnO₄, HSE06's diffusivity (a geometric mean of eight cells) was off from four measured ones by a factor of 12 (from the logarithms' root mean square), within the bar of 30, being about 12 times too low at 100 °C and 19 times too high at 400. Its activation energy was 54% (0.44 eV) over the slope through those four, which misses the bar of 25%, and the other methods' were 46 to 68% over. The search was widened after the first comparison, in which HSE06 had a factor of 14 and 61%. The four are from one study, by way of a later paper's figure, of films rich in H whose ratio we took to be 1:1:1, and don't lie on one line: deuterium's slope up to 200 °C is 0.89 eV, and H's from 300 °C is 1.29. In crystalline ZnO, where we set no bar as measured slopes disagree, HSE06's diffusivity at 300 °C was about 85 times two measured ones, which traps may lower. Models of films' anneals and transistors' drift that were built on like calculations have missed their tests against measurements."}], "members": [{"member": "In₂O₃, in cells of 150 atoms, cooled at 30 K/ps", "note": "6 cells have it, and the standard error is about 0.4.", "r²SCAN": -12.6, "HSE06": -12.5, "DD-PBE0": -12.5, "HISS": -12.9, "HSE06, relaxed": -12.3}, {"member": "In₂O₃, in cells of 180 atoms, cooled at 30 K/ps", "note": "7 cells have it, and the standard error is about 0.2.", "r²SCAN": -12.6, "HSE06": -12.3, "DD-PBE0": -12.3, "HISS": -12.8, "HSE06, relaxed": -12.2}], "agreement": {"margin": 0.64, "all methods": {"on_each_member's_sign": {"agree": 2, "disagree": 0}, "on_each_pair's_order": {"agree": 0, "disagree": 0, "too_close_to_tell": 1}}, "HSE06 against r²SCAN": {"on_each_member's_sign": {"agree": 2, "disagree": 0}, "on_each_pair's_order": {"agree": 0, "disagree": 0, "too_close_to_tell": 1}, "mean_difference": 0.2, "mean_absolute_difference_as_percent_of_the_mean_size": 1.6, "mean_absolute_difference_in_changes_between_members_as_percent_of_their_mean_size": null}, "DD-PBE0 against r²SCAN": {"on_each_member's_sign": {"agree": 2, "disagree": 0}, "on_each_pair's_order": {"agree": 0, "disagree": 0, "too_close_to_tell": 1}, "mean_difference": 0.2, "mean_absolute_difference_as_percent_of_the_mean_size": 1.6, "mean_absolute_difference_in_changes_between_members_as_percent_of_their_mean_size": null}, "HISS against r²SCAN": {"on_each_member's_sign": {"agree": 2, "disagree": 0}, "on_each_pair's_order": {"agree": 0, "disagree": 0, "too_close_to_tell": 1}, "mean_difference": -0.25, "mean_absolute_difference_as_percent_of_the_mean_size": 2.0, "mean_absolute_difference_in_changes_between_members_as_percent_of_their_mean_size": null}, "HSE06, relaxed against r²SCAN": {"on_each_member's_sign": {"agree": 2, "disagree": 0}, "on_each_pair's_order": {"agree": 0, "disagree": 0, "too_close_to_tell": 1}, "mean_difference": 0.35, "mean_absolute_difference_as_percent_of_the_mean_size": 2.8, "mean_absolute_difference_in_changes_between_members_as_percent_of_their_mean_size": null}}}]}